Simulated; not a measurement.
{"formula": "K3NaVCl6", "space_group": "R-3c", "property": "relaxed structure and formation energy", "method": {"name": "r²SCAN+U+rVV10 (U = 1 eV on V)", "program": "dft", "known_error": "On oxides and halides with a U in our tests, it missed measured formation enthalpies by 0.03 eV per atom and volumes by 2% on average. Its competing phases and elements may have used any of our builds. Put on one zero, their energies agreed within 0.13 meV per atom in nine of ten, but about one magnetic run in fifty ended in another state."}, "notes": ["A learned potential took the relaxation's first steps, and DFT finished it. No distortion of lower symmetry was looked for, except any that an order of spins or orbitals brings, so the crystal may be unstable against one.", "The hull is built from a list of measured and predicted phases of these elements, in the same method. Most of those were relaxed by a learned potential and then loosely by DFT, which in a few left the potential's cell as it was.", "The energies of the metals with a U, and of O₂, F₂ and Cl₂, each have a shift that is fitted to measured formation enthalpies.", "The formation energy is relative to bcc K, bcc Na, V's fitted energy and Cl₂'s fitted energy.", "Our list of phases has no other structure of this formula, so none was compared.", "In our tests on five chlorides and bromides, the gap in r²SCAN with a U was up to 1.5 eV too narrow.", "r²SCAN+U+rVV10 can choose the wrong magnetic order, or give one to a crystal that really has none."], "values": {"formation_energy_eV_per_atom": -2.07, "energy_above_hull_meV_per_atom": 0, "band_gap_eV": 3.53, "gap_is_direct": false, "least_direct_gap_eV": 3.54, "density_g_per_cm3": 2.4, "volume_Å3_per_atom": 25.38, "magnetic_order": "antiferromagnetic", "kind_of_order_is_decided_in_this_method": true, "net_moment_μB_per_formula_unit": 0.0, "dimensions_of_bonding": 3, "is_polar": false, "nearest_neighbours_Å": {"V–Cl": 2.51, "Na–Cl": 2.79, "K–Cl": 3.14}, "neighbours": {"K": "8 Cl at 3.14 to 3.28 Å", "Na": "6 Cl at 2.79 Å [distorted NaCl₆ trigonal prism]", "V": "6 Cl at 2.51 Å [VCl₆ octahedron]", "Cl": "1 V at 2.51 Å, 1 Na at 2.79 Å and 4 K at 3.14 to 3.28 Å"}, "shortest_distances_of_other_pairs_Å": {"Na–V": 3.43, "K–V": 3.89}, "lowest_mixture_of_other_formulas": [{"formula": "K4VCl6", "space_group": "R-3c", "share_of_atoms": 0.667, "formation_energy_eV_per_atom": -2.089, "structure_is_by_analogy": true}, {"formula": "NaCl", "space_group": "Fm-3m", "share_of_atoms": 0.182, "formation_energy_eV_per_atom": -2.091, "structure_is_from": "the Materials Project"}, {"formula": "KVCl3", "space_group": "Pnma", "share_of_atoms": 0.151, "formation_energy_eV_per_atom": -1.897, "structure_is_by_analogy": true}], "energy_above_that_mixture_meV_per_atom": -10}, "structure": {"cell": {"a": 11.872, "c": 13.723}, "sites": [["K", "18e", 0.3786, 0, 0.25], ["Na", "6a", 0, 0, 0.25], ["V", "6b", 0, 0, 0], ["Cl", "36f", 0.028, 0.1819, 0.391]], "relaxed_in": "r²SCAN+U+rVV10 (U = 1 eV on V)", "before_relaxation": {"source": "a guess, made by putting other elements into another crystal's structure, and relaxing or resizing it with learned potentials", "space_group": "R-3c", "cell": {"a": 11.987, "c": 13.803}, "sites": [["K", "18e", 0.3774, 0, 0.25], ["Na", "6a", 0, 0, 0.25], ["V", "6b", 0, 0, 0], ["Cl", "36f", 0.0253, 0.1794, 0.3917]]}}, "notes_on_the_results": {"notes": ["The lowest orders that were compared lie within 1 meV per magnetic atom of each other, so in this method the crystal would order only below about 10 K, if at all, unless other pairs of spins couple more strongly.", "Through its 6 Cl, Na shares faces with 2 V. Through its 6 Cl, V shares faces with 2 Na. That count leaves out K.", "The relaxed crystal is itself among the listed phases, one built by analogy with a form of K₃NaMnCl₆.", "Occupations of the d shells' natural orbitals, out of 1 for each spin, with U = 1 eV on V: V, majority 0.99 × 3, 0.16 × 2 and minority 0.13 × 2, 0.04, 0.03 × 2.", "The band gap is indirect, from the zone-boundary point k = (0.5, 0.5, 0) to Γ. The least direct gap lies at the zone-boundary point k = (0.5, 0.5, 0). Here k is in the reciprocal axes of the conventional cell."]}, "run_times": {"relaxation_and_ground_state": ["The learned potential PET-OMat, first guess at the structure, which DFT may not use (22 atoms): 9 s on 4 vCPUs (AMD EPYC).", "r²SCAN+U+rVV10 single point, 8 runs (spin-polarised): from 7 s (22 atoms, 3×3×3 k-mesh, light settings) to 25 s (44 atoms, 8 k-points, light settings) on 16 vCPUs (Intel Xeon), summing to 2.2 min.", "r²SCAN+U+rVV10 single point (22 atoms, 16 k-points, spin-polarised, light settings): 19 s on 4 vCPUs (Intel Xeon).", "r²SCAN+U+rVV10 relaxation (22 atoms, 3×3×3 k-mesh, spin-polarised, 5 steps): 25 s on 16 vCPUs (Intel Xeon).", "r²SCAN+U+rVV10 single point (22 atoms, 3×3×3 k-mesh, light settings): 21 s on 4 vCPUs (Intel Xeon).", "r²SCAN+U+rVV10 single point with band energies, 2 runs (22 atoms, 108 k-points, spin-polarised): 27 s (bands at 34 k-points) and 31 s (bands at 21 k-points) on 16 vCPUs (Intel Xeon).", "Together these used 61 vCPU-minutes."]}}